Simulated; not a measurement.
{"formula": "MgRh2SnO6", "space_group": "R3", "property": "surface energy and band edges", "of": {"face": "(0 0 0 1)", "terminations": ["Rh, with 3 O at 0.96 Å and Mg at 1.81 Å beneath it as cut", "Sn, with 3 O at 0.85 Å beneath it as cut"]}, "method": {"name": "r²SCAN on a slab, with HSE06 for the band edges that are marked so", "program": "dft", "known_error": "In our tests on ten faces, ionisation energies were on average 0.4 eV off in HSE06 and 0.8 in r²SCAN, and up to 1.1 and 1.7 too low (MgO), and seven faces' affinities 0.3 and 0.4 eV off on average, and up to 0.9 and 1.2; the surface energy is untested."}, "notes": ["The band edges given are the crystal's own.", "The surface stress is rough: in our test on one face of a metal, it went from 0.8 to 1.9 N/m with the mesh and the thickness.", "The cut breaks 12.8 Rh–O (2.06 Å) and 12.8 Sn–O (2.13 Å) bonds per nm², for the two new faces together.", "The slab's two sides differ, so its energy and stress are their means, and any pair of numbers is in the order of the terminations.", "The slab is bare and stoichiometric. A learned potential (PET-OMat) chose its cut and starting positions, from which r²SCAN relaxed it, with its middle held. A reconstruction may have been missed.", "The values leave out spin–orbit coupling.", "The remaining notes are on the crystal's structure and ground state.", "In our tests on compounds of Rh, Ir, Pd, Pt or Au with oxygen or a halogen, the gap in r²SCAN was typically 30 to 50% narrower than HSE06's, which may itself be too wide."], "caution": "Some of these results are doubtful; see the notes after them.", "values": {"mean_surface_energy_J_per_m2": 1.8, "ionisation_energy_eV": [6.0, 5.11], "electron_affinity_eV": [4.42, 3.53], "ionisation_energy_hse06_eV": [7.04, 4.99], "electron_affinity_hse06_eV": [3.99, 1.94], "work_function_eV": [5.66, 4.77], "mean_tensile_surface_stress_averaged_over_directions_N_per_m": 0.3, "outer_atoms_move_out_from_slab_middle_A": [{"Rh": -0.69}, {"Sn": -0.13}]}, "structure": {"cell": {"a": 5.208, "c": 13.91}, "sites": [["Mg", "3a", 0, 0, 0], ["Rh", "3a", 0, 0, 0.2031], ["Rh", "3a", 0, 0, 0.7028], ["Sn", "3a", 0, 0, 0.5009], ["O", "9b", 0.0363, 0.6701, 0.2721], ["O", "9b", 0.0356, 0.3656, 0.7731]], "relaxed_in": "r²SCAN", "starting_structure": "a calculated one from the Alexandria database", "slab": {"atoms": 50, "thickness_A": 23.2, "surface_cell": {"a": 5.21, "b": 5.21, "gamma": 120.0}}}, "ground_state": {"method": "r²SCAN", "program": "dft", "energy_above_hull_meV_per_atom": 19, "magnetic_order": "none"}, "notes_on_the_results": {"notes": ["The slab has no gap, because its faces have states of their own or charge passes between them. Moments or a larger reconstruction could open a gap and lower the energy.", "HSE06 was run on a mesh that is coarse for a slab with no gap, so its band edges are less sure.", "HSE06 changes the step in potential across the face by 1.2 eV, far more than usual, so its band edges are less sure.", "Another cut of this face, which the learned potential puts about as low or lower, wasn't calculated to the end or failed a check."]}, "run_times": {"this_property": ["The learned potential PET-OMat, first guess at the structure, which DFT may not use (10 atoms): 4 s on 4 vCPUs (AMD EPYC).", "The learned potential PET-OMat, screening and relaxations of candidate slabs, 3 runs (at most 128 atoms): from 1.8 min (1 face) to 8.8 min (14 faces) on 16 vCPUs, summing to 12 min.", "r²SCAN single point, 26 runs: from 15 s (20 atoms, 72 k-points) to 15 min (100 atoms, 66 k-points, cell with vacuum) on 16 vCPUs (Intel Xeon), summing to 74 min.", "r²SCAN single point, 5 runs: from 16 s (10 atoms, 112 k-points) to 54 s (20 atoms, 72 k-points) on 4 vCPUs (Intel Xeon), summing to 2.5 min.", "r²SCAN relaxation in a fixed cell, 9 runs (cell with vacuum): from 14 s (30 atoms, 16 k-points, 7 steps) to 11 min (100 atoms, 28 k-points, 8 steps) on 16 vCPUs (Intel Xeon), summing to 22 min.", "r²SCAN single point with band energies (50 atoms, 110 k-points, bands at 38 k-points, cell with vacuum): 5.4 min on 16 vCPUs (Intel Xeon).", "r²SCAN single point with band energies, 2 runs (10 atoms, bands at 1 k-point): 9 s (98 k-points) and 9 s (4×4×4 k-mesh) on 4 vCPUs (Intel Xeon).", "HSE06 single point with band energies (10 atoms, 98 k-points, bands at 4 k-points): 24 s on 16 vCPUs (Intel Xeon).", "HSE06 single point, 3 runs (cell with vacuum): from 1.9 min (30 atoms, 16 k-points) to 7.8 min (60 atoms, 12 k-points) on 16 vCPUs (Intel Xeon), summing to 12 min.", "Together these used 34 vCPU-hours.", "These runs were for 6 cuts of its faces together."]}}